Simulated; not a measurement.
{"formula": "Sr2Ru2BP2", "space_group": "C2/m", "property": "relaxed structure and formation energy", "method": {"name": "r²SCAN", "program": "dft", "known_error": "On compounds other than oxides and halides in our tests, it missed measured formation enthalpies by 0.06 eV per atom and volumes by 1.6% on average. Its competing phases and elements may have used any of our builds. Put on one zero, their energies agreed within 0.13 meV per atom in nine of ten, but about one magnetic run in fifty ended in another state."}, "notes": ["A learned potential took the relaxation's first steps, and DFT finished it. No distortion of lower symmetry was looked for, except any that an order of spins or orbitals brings, so the crystal may be unstable against one.", "The hull is built from a list of measured and predicted phases of these elements, in the same method. Most of those were relaxed by a learned potential and then loosely by DFT, which in a few left the potential's cell as it was.", "In our tests the cohesive energies of 22 transition metals missed by 0.4 eV per atom on average, and a compound carries its elements' errors in proportion.", "The states at the Fermi level are averaged over about 0.1 eV.", "Our list of phases has no other structure of this formula, so none was compared."], "values": {"formation_energy_eV_per_atom": -0.877, "energy_above_hull_meV_per_atom": 52, "cohesive_energy_eV_per_atom": 5.04, "band_gap_eV": 0.0, "states_at_fermi_level_per_eV_per_atom": 0.33, "unenhanced_sommerfeld_coefficient_mJ_per_K2_per_mol_of_atoms": 0.77, "density_g_per_cm3": 5.46, "volume_Å3_per_atom": 19.55, "magnetic_order": "none", "dimensions_of_bonding": 3, "is_polar": false, "nearest_neighbours_Å": {"Ru–B": 1.95, "Ru–P": 2.33, "Sr–B": 2.87}, "neighbours": {"Sr": "2 B at 2.87 Å, 5 P (1 at 3.07, 2 at 3.28 and 2 at 3.35 Å), 6 Ru at 3.37 to 3.58 Å and 1 Sr at 3.57 Å [1 more P at 3.82 Å]", "Ru": "1 B at 1.95 Å, 3 P (2 at 2.33 and 1 at 2.34 Å), 2 Ru at 2.91 Å and 6 Sr at 3.37 to 3.58 Å [RuBP₃ tetrahedron, angles 103 to 122°]", "B": "2 Ru at 1.95 Å (180° apart) and 4 Sr at 2.87 Å", "P": "3 Ru (2 at 2.33 and 1 at 2.34 Å) and 5 Sr (1 at 3.07, 2 at 3.28 and 2 at 3.35 Å)"}, "lowest_mixture_of_other_formulas": [{"formula": "SrRu2P2", "space_group": "I4/mmm", "share_of_atoms": 0.443, "formation_energy_eV_per_atom": -1.045, "structure_is_from": "the Materials Project"}, {"formula": "Sr3P2", "space_group": "I-42d", "share_of_atoms": 0.272, "formation_energy_eV_per_atom": -1.259, "structure_is_from": "the Materials Project"}, {"formula": "Sr2Ru7B8", "space_group": "P4_2/m", "share_of_atoms": 0.264, "formation_energy_eV_per_atom": -0.43, "structure_is_from": "the Materials Project"}, {"formula": "SrB6", "space_group": "Pm-3m", "share_of_atoms": 0.022, "formation_energy_eV_per_atom": -0.527, "structure_is_from": "the Materials Project"}], "energy_above_that_mixture_meV_per_atom": 52}, "structure": {"cell": {"a": 11.311, "b": 4.073, "c": 7.237, "beta": 124.82}, "sites": [["Sr", "4i", 0.437, 0, 0.6771], ["Ru", "4i", 0.1949, 0, 0.0756], ["B", "2a", 0, 0, 0], ["P", "4i", 0.1967, 0, 0.7542]], "relaxed_in": "r²SCAN", "before_relaxation": {"source": "a calculated one from the Alexandria database", "space_group": "C2/m", "cell": {"a": 11.391, "b": 4.1, "c": 7.265, "beta": 125.23}, "sites": [["Sr", "4i", 0.4367, 0, 0.6786], ["Ru", "4i", 0.1955, 0, 0.0762], ["B", "2a", 0, 0, 0], ["P", "4i", 0.1955, 0, 0.7517]]}}, "notes_on_the_results": {"notes": ["Through its 5 P, Sr shares a face with 1 Sr, edges with 6 Sr and 2 Ru, and corners with 4 Sr (Sr–P–Sr 139°) and 11 Ru. Through its 3 P, Ru shares edges with 2 Sr and 2 Ru, and corners with 11 Sr and 2 Ru (Ru–P–Ru 122°). That count leaves out B.", "The formation energy is relative to fcc Sr (ferromagnetic in r²SCAN, unlike the real metal; the moments lower that metal by about 8 meV per Sr atom), hcp Ru, α-rhombohedral B and black P (measured enthalpies usually start from red P or else from white P, which lies higher).", "No moments survive from a start with parallel spins."]}, "run_times": {"relaxation_and_ground_state": ["The learned potential PET-MAD, first guess at the structure, which DFT may not use (7 atoms): 10 s on 4 vCPUs (AMD EPYC).", "r²SCAN single point, 3 runs (7 atoms): from 8 s (72 k-points, spin-polarised) to 14 s (240 k-points, spin-polarised, light settings) on 4 vCPUs (AMD EPYC), summing to 30 s.", "r²SCAN single point (7 atoms, 672 k-points): 8 s on 16 vCPUs (AMD EPYC).", "r²SCAN relaxation (7 atoms, 288 k-points, 6 steps): 11 s on 16 vCPUs (AMD EPYC).", "r²SCAN single point with band energies (7 atoms, 360 k-points, bands at 418 k-points): 9 s on 16 vCPUs (AMD EPYC).", "Together these used 10 vCPU-minutes."]}}